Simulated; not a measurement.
{"formula": "SrRuO4F", "space_group": "C2/m", "property": "refractive index and optical absorption", "method": {"name": "r²SCAN by independent particles, moved to HSE06's gap, without excitons, local fields, phonons or spin–orbit coupling", "program": "dft", "known_error": "We have no test on magnets, and in our tests on 54 other crystals with direct gaps over 1.2 eV, it missed the refractive index measured below the gap by 3% on average."}, "notes": ["The onsets share the error of HSE06's gap. In our one test on a magnet of a 4d or 5d metal HSE06's gap was about 2 eV wider than the measured one, and in 44 magnetic insulators of 3d metals it missed by 0.7 eV on average.", "The remaining notes are on the crystal's structure and ground state.", "r²SCAN can choose the wrong magnetic order, or give one to a crystal that really has none."], "caution": "Some of these results are doubtful; see the notes after them.", "values": {"refractive_index_at_long_wavelengths": 2.01, "electronic_permittivity": 4.04, "refractive_index_at_589_nm": 2.03, "refractive_index_at_589_nm_by_polarisation": {"along b": 1.91, "at 35° from a": 1.97, "at 44° from c": 2.19}, "birefringence_at_long_wavelengths": 0.098, "birefringence_at_589_nm": 0.279, "abbe_number": null, "onset_of_direct_absorption_at_1_per_μm_eV": 1.7, "onset_above_band_gap_eV": 0.01, "onset_of_direct_absorption_at_10_per_μm_eV": 1.75, "direct_absorption_at_589_nm_per_μm": 0.31, "efficiency_of_an_ideal_solar_cell_0.5_μm_thick_by_direct_absorption_percent": 12.0}, "structure": {"cell": {"a": 8.531, "b": 7.898, "c": 7.286, "beta": 99.05}, "sites": [["Sr", "4i", 0.1995, 0, 0.1509], ["Ru", "4i", 0.3238, 0, 0.7306], ["O", "4i", 0.2156, 0, 0.5131], ["O", "4i", 0.4826, 0, 0.3159], ["O", "8j", 0.1681, 0.3215, 0.128], ["F", "4i", 0.0748, 0, 0.8254]], "relaxed_in": "r²SCAN", "starting_structure": "a calculated one from the Alexandria database"}, "ground_state": {"method": "r²SCAN", "program": "dft", "energy_above_hull_meV_per_atom": 147, "magnetic_order": "antiferromagnetic"}, "notes_on_the_results": {"notes": ["Every transition is moved up by 1.36 eV, which makes the least direct gap 1.70 eV, as in HSE06. That is also its band gap, to within 0.02 eV.", "The transition across r²SCAN's least direct gap is forbidden or nearly so: its Kane energy 2|p|²/m is under 0.01 eV. No transition at that point up to 3.0 eV higher has a mean Kane energy of 1 eV. But absorption is strong just above that gap, so the transition across the least direct gap doesn't describe the edge.", "Some polarisation reaches 1 per μm at 1.70 eV, but from 2.28 to 2.50 eV none does, and only at 2.52 eV do they all. The first polarisation lies along b and the last along b, 0° apart. In between, the strongest absorption falls back to 0.00 per μm, at 1.98 eV.", "Up to 9 eV, the mean ε₂, smoothed by 0.1 eV, has 7 peaks, of which the lowest in energy and the most prominent are 1.7 at 1.8 eV, 3.1 at 3.7 eV, 4.5 at 4.5 eV and 4.7 at 7.3 eV.", "Light of 589 nm lies above the direct gap, so the index there is the real part of a complex one, which we haven't tested and which can change fast with the wavelength. The mean index rises by 1.0146 from 656 to 486 nm, for an Abbe number of 1.0, which doesn't count, since the crystal absorbs at or near those wavelengths.", "Sunlight (AM1.5G) offers 22.9 mA/cm² above the band gap of 1.69 eV, of which a film 500 nm thick on a mirror, with no reflection at its front, absorbs 9.6. With only the radiative loss of a perfect absorber with that gap, a film's efficiency would be 12.0%. That is as uncertain as the absorption near the edge.", "The shift exceeds the gap that it corrects, so the strength of the absorption near the edge is uncertain. Where that absorption is strong, the index is uncertain too, even at long wavelengths. In a magnet one shift for all transitions is crude, and those within an ion's own shell, which colour many such crystals, are missing.", "A weaker band lies below the main absorption, and the onset at 1 per μm may be either's.", "The remaining notes are on the crystal's structure and ground state.", "The crystal's relaxation moved far from the starting structure.", "Against the structure on which the magnetic orders were first compared, the lowest one's relaxation strains the crystal by up to 1.4% and shifts atoms by up to 0.09 Å.", "Without a U, the gap in r²SCAN of a compound with moments on an open d shell can be several times too narrow.", "The ground state leaves out spin–orbit coupling, which is strong on Ru, and can change or remove the moments, and with them the order and any gap."]}, "run_times": {"this_property": ["HSE06 single point with band energies (28 atoms, 3×3×3 k-mesh, bands at 7 k-points, spin-polarised): 2.1 min on 16 vCPUs (AMD EPYC).", "r²SCAN single point with independent-particle optics (28 atoms, 96 k-points, 48-point k-mesh for the optics, 251 bands, k·p interpolation between the k-points, spin-polarised): 1.8 min on 16 vCPUs (AMD EPYC).", "r²SCAN single point with independent-particle optics (28 atoms, 96 k-points, 1 k-point for the optics, 74 empty bands, spin-polarised): 73 s on 16 vCPUs (AMD EPYC).", "Together these used 82 vCPU-minutes."]}}